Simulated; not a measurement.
{"material": "amorphous Si₀.₆B₀.₄O₁.₈ on GaN", "family": "amorphous insulators on GaN and silicon carbide", "design": {"channel": "GaN", "host": "Si", "guest": "B", "share": 0.4, "nitrogen": 0}, "what": "band alignment of amorphous Si₀.₆B₀.₄O₁.₈ on GaN(0001)", "method": "The line-up is the mean of 10 stacks in r²SCAN, and the insulator's edges are the median of 6 vibrating cells in dielectric-dependent PBE0. All were quenched with the learned potential PET-MAD. The channel's edges are HSE06's, with spin–orbit coupling. The code is our DFT code, but for the channel's lattice and spin–orbit shift and the permittivity, which are VASP's. The interfaces are abrupt, with no interlayer. A stack has a gap if r²SCAN gives it over 0.3 eV at its one k-point. The others are averaged in, and the barriers are unsound if they are the majority. The optical permittivity is from r²SCAN in VASP.", "check_against_measurements": {"summary": "Barriers for holes were compared with 18 photoemission values from three groups, mostly of simple oxides on GaN. A change of insulator within one group's values was 0.63 eV off, against 1.03 eV for predicting no change, but among the metal oxides alone it was hardly better than predicting no change. Barriers for electrons failed the same check (1.6 eV off, no better than no change), and oxynitrides, the interface's own dipole and the other properties are unchecked.", "properties": {"barrier for holes": {"bar": "missed, with an error in a change of 0.63 eV, where 0.5 was allowed and predicting no change gives 1.03", "least_change_taken_as_resolved": "0.65 eV"}}, "failed": {"barrier for electrons": "an error in a change of 1.63 eV, against a bar of 0.50 and 1.60 for predicting no change"}}, "known_limit": "Against 12 measured cases on GaN and SiC, ten of this method's conduction edges were within about 0.8 eV, as often high as low. MgO's was about 3 eV too low, and that of an oxide of Al and Ti 1.5 eV too high. So a change in the barrier for electrons between insulators was no better than predicting none.", "caveats": ["By our own rule, a cell is partly crystallised if its cations' strongest Bragg peak is over half a perfect crystal's. Glassy ones have 0.15 to 0.4 of it, and some lie between.", "The hybrid's gaps of these glasses can miss those of real films by about 2 eV either way. Silica's is 9.9 eV against a measured 8.9 (Afanas'ev and Stesmans, 2000), and MgO's barriers on GaN are 2.3 eV for holes and 0.1 for electrons, against a measured 1.2 and 2.8 (Supardan and colleagues, 2019)."], "against_photoemission": "This very pair wasn't compared. In the check's SiO₂ on GaN, the barrier for holes is within 0.1 eV of the median of 2 series of measurements (whose values span 1.2 eV). This design may miss by another amount.", "percent_of_stacks_with_a_gap": 70.0, "channel_gap_ev": 3.154, "values": {"electron_barrier_ev": 4.732, "hole_barrier_ev": 2.508, "insulator_gap_ev": 10.394, "density_g_cm3": 1.946, "optical_permittivity": 2.038}, "standard_errors_of_sampling": {"electron_barrier_ev": 0.259, "hole_barrier_ev": 0.276, "insulator_gap_ev": 0.146, "density_g_cm3": 0.037, "optical_permittivity": 0.021}, "partly_crystallised_but_counted_with_the_rest": {"stacks": "0 of 10", "cells_of_the_glass": "0 of 6"}, "definitions": "The barrier for holes is the channel's valence edge less the insulator's, and that for electrons is the insulator's conduction edge less the channel's. By our own rule, the glass's valence edge passes over one filled level for every 20 anions, which in oxides usually puts it 0.2 to 0.7 eV under the highest, and with nitrogen can put it further. Its conduction edge passes over up to as many empty levels that are spread over fewer than ten atoms.", "run_times": ["r²SCAN and HSE06 on the channel's crystal in our DFT code (4 atoms): 11 s on 16 vCPUs (Intel Xeon).", "melt, quench and vibrations of the glass with PET-MAD, 6 runs (126 atoms): 2,717 to 3,313 s each on 4 vCPUs (AMD EPYC).", "r²SCAN relaxation of the glass in our DFT code, 6 runs (126 atoms): 132 to 753 s each on 16 vCPUs (AMD EPYC, Intel Xeon).", "levels of the glass in our DFT code, once with HSE06 and twice with dielectric-dependent PBE0, 6 runs (126 atoms): 256 to 640 s each on 16 vCPUs (AMD EPYC, Intel Xeon).", "melt and quench of the insulator on the channel with PET-MAD, 10 runs (303 atoms): 799 to 2,002 s each on 16 vCPUs (AMD EPYC, Intel Xeon).", "r²SCAN relaxation of the stack in our DFT code, 10 runs (393 atoms): 283 to 807 s each on 16 vCPUs (AMD EPYC)."]}